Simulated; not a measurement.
{"material": "amorphous Y₀.₈Si₀.₂O₁.₆ on GaN", "family": "amorphous insulators on GaN and silicon carbide", "design": {"channel": "GaN", "host": "Y", "guest": "Si", "share": 0.2, "nitrogen": 0}, "what": "one periodic stack of amorphous Y₀.₈Si₀.₂O₁.₆ and GaN(0001), with two interfaces", "formula": "Ga120Y32H18N120O73Si8", "method": "Quenched from the melt with the learned potential PET-MAD, and partly relaxed in r²SCAN with the channel's inner planes held. The barriers use this stack's line-up, HSE06 edges for the channel, and dielectric-dependent PBE0 edges for the vibrating glass. The channel is two mirrored halves, whose backs are capped with hydrogen and face each other across a gap.", "check_against_measurements": {"summary": "Barriers for holes were compared with 18 photoemission values from three groups, mostly of simple oxides on GaN. A change of insulator within one group's values was 0.63 eV off, against 1.03 eV for predicting no change, but among the metal oxides alone it was hardly better than predicting no change. Barriers for electrons failed the same check (1.6 eV off, no better than no change), and oxynitrides, the interface's own dipole and the other properties are unchecked.", "properties": {"barrier for holes": {"bar": "missed, with an error in a change of 0.63 eV, where 0.5 was allowed and predicting no change gives 1.03", "least_change_taken_as_resolved": "0.65 eV"}}, "failed": {"barrier for electrons": "an error in a change of 1.63 eV, against a bar of 0.50 and 1.60 for predicting no change"}}, "known_limit": "Against 12 measured cases on GaN and SiC, ten of this method's conduction edges were within about 0.8 eV, as often high as low. MgO's was about 3 eV too low, and that of an oxide of Al and Ti 1.5 eV too high. So a change in the barrier for electrons between insulators was no better than predicting none.", "caveats": ["By our own rule, a cell is partly crystallised if its cations' strongest Bragg peak is over half a perfect crystal's. Glassy ones have 0.15 to 0.4 of it, and some lie between.", "The hybrid's gaps of these glasses can miss those of real films by about 2 eV either way. Silica's is 9.9 eV against a measured 8.9 (Afanas'ev and Stesmans, 2000), and MgO's barriers on GaN are 2.3 eV for holes and 0.1 for electrons, against a measured 1.2 and 2.8 (Supardan and colleagues, 2019)."], "quench_ps": 13.8, "partly_crystallised": false, "strongest_bragg_peak_of_the_cations": 0.26, "barriers_ev": {"electrons": 2.573, "holes": 0.545}, "r2scan_gap_at_one_k_point_ev": 1.955, "largest_force_left_ev_angstrom": 0.094, "structure_from_learned_potential": {"lattice_angstrom": [[9.567, 5.524, 0.0], [-9.567, 5.524, 0.0], [0.0, 0.0, 46.051]], "sites_fractional": [["Ga", 0.9984, 0.5033, 0.6123], ["Ga", 0.1644, 0.8312, 0.6015], ["Ga", 0.0021, 0.0003, 0.6092], ["Ga", 0.1678, 0.3352, 0.6091], ["Ga", 0.3369, 0.6691, 0.6121], ["Ga", 0.3346, 0.1683, 0.6048], ["Ga", 0.4978, 0.4978, 0.6104], ["Ga", 0.668, 0.8342, 0.6098], ["Ga", 0.5016, 0.0025, 0.6069], ["Ga", 0.668, 0.3345, 0.6082], ["Ga", 0.8271, 0.6634, 0.6113], ["Ga", 0.8359, 0.167, 0.61], ["N", 0.1685, 0.6655, 0.596], ["N", 0.3322, 0.9979, 0.5936], ["N", 0.166, 0.167, 0.5946], ["N", 0.3347, 0.5039, 0.5957], ["N", 0.5003, 0.8348, 0.5959], ["N", 0.5024, 0.3364, 0.5938], ["N", 0.6641, 0.6662, 0.5958], ["N", 0.8354, 0.9992, 0.5957], ["N", 0.6697, 0.167, 0.5947], ["N", 0.8344, 0.5018, 0.5961], ["N", 0.9958, 0.8291, 0.5954], ["N", 0.0002, 0.3374, 0.5965], ["Ga", 0.167, 0.6637, 0.5527], ["Ga", 0.3345, 0.0006, 0.551], ["Ga", 0.1658, 0.1671, 0.5524], ["Ga", 0.3342, 0.5008, 0.5535], ["Ga", 0.4998, 0.8324, 0.5532], ["Ga", 0.5015, 0.3355, 0.5521], ["Ga", 0.6659, 0.6662, 0.5535], ["Ga", 0.8331, 0.9999, 0.5532], ["Ga", 0.6681, 0.1673, 0.5526], ["Ga", 0.8342, 0.5007, 0.5535], ["Ga", 0.9971, 0.8324, 0.5523], ["Ga", 0.9998, 0.3341, 0.5537], ["N", 0.0, 0.5, 0.539], ["N", 0.1667, 0.8333, 0.539], ["N", 0.0, 0.0, 0.539], ["N", 0.1667, 0.3333, 0.539], ["N", 0.3333, 0.6667, 0.539], ["N", 0.3333, 0.1667, 0.539], ["N", 0.5, 0.5, 0.539], ["N", 0.6667, 0.8333, 0.539], ["N", 0.5, 0.0, 0.539], ["N", 0.6667, 0.3333, 0.539], ["N", 0.8333, 0.6667, 0.539], ["N", 0.8333, 0.1667, 0.539], ["Ga", 0.0, 0.5, 0.4965], ["Ga", 0.1667, 0.8333, 0.4965], ["Ga", 0.0, 0.0, 0.4965], ["Ga", 0.1667, 0.3333, 0.4965], ["Ga", 0.3333, 0.6667, 0.4965], ["Ga", 0.3333, 0.1667, 0.4965], ["Ga", 0.5, 0.5, 0.4965], ["Ga", 0.6667, 0.8333, 0.4965], ["Ga", 0.5, 0.0, 0.4965], ["Ga", 0.6667, 0.3333, 0.4965], ["Ga", 0.8333, 0.6667, 0.4965], ["Ga", 0.8333, 0.1667, 0.4965], ["N", 0.1667, 0.6667, 0.4826], ["N", 0.3333, 1.0, 0.4826], ["N", 0.1667, 0.1667, 0.4826], ["N", 0.3333, 0.5, 0.4826], ["N", 0.5, 0.8333, 0.4826], ["N", 0.5, 0.3333, 0.4826], ["N", 0.6667, 0.6667, 0.4826], ["N", 0.8333, 1.0, 0.4826], ["N", 0.6667, 0.1667, 0.4826], ["N", 0.8333, 0.5, 0.4826], ["N", 0.0, 0.8333, 0.4826], ["N", 1.0, 0.3333, 0.4826], ["Ga", 0.1667, 0.6667, 0.4401], ["Ga", 0.3333, 1.0, 0.4401], ["Ga", 0.1667, 0.1667, 0.4401], ["Ga", 0.3333, 0.5, 0.4401], ["Ga", 0.5, 0.8333, 0.4401], ["Ga", 0.5, 0.3333, 0.4401], ["Ga", 0.6667, 0.6667, 0.4401], ["Ga", 0.8333, 1.0, 0.4401], ["Ga", 0.6667, 0.1667, 0.4401], ["Ga", 0.8333, 0.5, 0.4401], ["Ga", 0.0, 0.8333, 0.4401], ["Ga", 1.0, 0.3333, 0.4401], ["N", 0.0, 0.5, 0.4262], ["N", 0.1667, 0.8333, 0.4262], ["N", 0.0, 0.0, 0.4262], ["N", 0.1667, 0.3333, 0.4262], ["N", 0.3333, 0.6667, 0.4262], ["N", 0.3333, 0.1667, 0.4262], ["N", 0.5, 0.5, 0.4262], ["N", 0.6667, 0.8333, 0.4262], ["N", 0.5, 0.0, 0.4262], ["N", 0.6667, 0.3333, 0.4262], ["N", 0.8333, 0.6667, 0.4262], ["N", 0.8333, 0.1667, 0.4262], ["Ga", 0.0, 0.5, 0.3837], ["Ga", 0.1667, 0.8333, 0.3837], ["Ga", 0.0, 0.0, 0.3837], ["Ga", 0.1667, 0.3333, 0.3837], ["Ga", 0.3333, 0.6667, 0.3837], ["Ga", 0.3333, 0.1667, 0.3837], ["Ga", 0.5, 0.5, 0.3837], ["Ga", 0.6667, 0.8333, 0.3837], ["Ga", 0.5, 0.0, 0.3837], ["Ga", 0.6667, 0.3333, 0.3837], ["Ga", 0.8333, 0.6667, 0.3837], ["Ga", 0.8333, 0.1667, 0.3837], ["N", 0.1667, 0.6667, 0.3698], ["N", 0.3333, 1.0, 0.3698], ["N", 0.1667, 0.1667, 0.3698], ["N", 0.3333, 0.5, 0.3698], ["N", 0.5, 0.8333, 0.3698], ["N", 0.5, 0.3333, 0.3698], ["N", 0.6667, 0.6667, 0.3698], ["N", 0.8333, 1.0, 0.3698], ["N", 0.6667, 0.1667, 0.3698], ["N", 0.8333, 0.5, 0.3698], ["N", 0.0, 0.8333, 0.3698], ["N", 1.0, 0.3333, 0.3698], ["H", 0.3333, 1.0, 0.3476], ["H", 0.1667, 0.1667, 0.3476], ["H", 0.3333, 0.5, 0.3476], ["H", 0.5, 0.8333, 0.3476], ["H", 0.6667, 0.6667, 0.3476], ["H", 0.6667, 0.1667, 0.3476], ["H", 0.8333, 0.5, 0.3476], ["H", 0.0, 0.8333, 0.3476], ["H", 1.0, 0.3333, 0.3476], ["Ga", 0.9977, 0.4994, 0.0023], ["Ga", 0.1629, 0.8363, 0.9984], ["Ga", 0.9956, 0.9991, 0.9998], ["Ga", 0.1628, 0.3324, 0.9999], ["Ga", 0.3326, 0.6656, 0.0025], ["Ga", 0.3332, 0.1724, 0.998], ["Ga", 0.499, 0.5035, 0.9983], ["Ga", 0.6637, 0.8344, 0.001], ["Ga", 0.493, 0.999, 0.9998], ["Ga", 0.6673, 0.3265, 0.9984], ["Ga", 0.8204, 0.6556, 0.9994], ["Ga", 0.8333, 0.1683, 0.0051], ["N", 0.1658, 0.67, 0.0131], ["N", 0.3279, 0.0021, 0.0133], ["N", 0.1638, 0.1663, 0.0135], ["N", 0.3318, 0.4971, 0.0138], ["N", 0.4976, 0.8362, 0.0146], ["N", 0.5038, 0.3381, 0.0117], ["N", 0.6617, 0.6671, 0.0141], ["N", 0.8301, 0.9976, 0.0147], ["N", 0.6606, 0.1613, 0.0147], ["N", 0.8286, 0.4935, 0.0144], ["N", 0.992, 0.8275, 0.0124], ["N", 0.0012, 0.3365, 0.0165], ["Ga", 0.1665, 0.6677, 0.0563], ["Ga", 0.3324, 0.0005, 0.0558], ["Ga", 0.1667, 0.1667, 0.0559], ["Ga", 0.3335, 0.4989, 0.0564], ["Ga", 0.5005, 0.8347, 0.0568], ["Ga", 0.5008, 0.3342, 0.0553], ["Ga", 0.6659, 0.6662, 0.0563], ["Ga", 0.8333, 0.9988, 0.057], ["Ga", 0.6649, 0.1662, 0.0569], ["Ga", 0.8322, 0.4987, 0.0565], ["Ga", 0.9989, 0.8323, 0.0555], ["Ga", 0.0014, 0.3345, 0.0577], ["N", 0.0, 0.5, 0.0703], ["N", 0.1667, 0.8333, 0.0703], ["N", 0.0, 0.0, 0.0703], ["N", 0.1667, 0.3333, 0.0703], ["N", 0.3333, 0.6667, 0.0703], ["N", 0.3333, 0.1667, 0.0703], ["N", 0.5, 0.5, 0.0703], ["N", 0.6667, 0.8333, 0.0703], ["N", 0.5, 0.0, 0.0703], ["N", 0.6667, 0.3333, 0.0703], ["N", 0.8333, 0.6667, 0.0703], ["N", 0.8333, 0.1667, 0.0703], ["Ga", 0.0, 0.5, 0.1128], ["Ga", 0.1667, 0.8333, 0.1128], ["Ga", 0.0, 0.0, 0.1128], ["Ga", 0.1667, 0.3333, 0.1128], ["Ga", 0.3333, 0.6667, 0.1128], ["Ga", 0.3333, 0.1667, 0.1128], ["Ga", 0.5, 0.5, 0.1128], ["Ga", 0.6667, 0.8333, 0.1128], ["Ga", 0.5, 0.0, 0.1128], ["Ga", 0.6667, 0.3333, 0.1128], ["Ga", 0.8333, 0.6667, 0.1128], ["Ga", 0.8333, 0.1667, 0.1128], ["N", 0.1667, 0.6667, 0.1267], ["N", 0.3333, 1.0, 0.1267], ["N", 0.1667, 0.1667, 0.1267], ["N", 0.3333, 0.5, 0.1267], ["N", 0.5, 0.8333, 0.1267], ["N", 0.5, 0.3333, 0.1267], ["N", 0.6667, 0.6667, 0.1267], ["N", 0.8333, 1.0, 0.1267], ["N", 0.6667, 0.1667, 0.1267], ["N", 0.8333, 0.5, 0.1267], ["N", 0.0, 0.8333, 0.1267], ["N", 1.0, 0.3333, 0.1267], ["Ga", 0.1667, 0.6667, 0.1692], ["Ga", 0.3333, 1.0, 0.1692], ["Ga", 0.1667, 0.1667, 0.1692], ["Ga", 0.3333, 0.5, 0.1692], ["Ga", 0.5, 0.8333, 0.1692], ["Ga", 0.5, 0.3333, 0.1692], ["Ga", 0.6667, 0.6667, 0.1692], ["Ga", 0.8333, 1.0, 0.1692], ["Ga", 0.6667, 0.1667, 0.1692], ["Ga", 0.8333, 0.5, 0.1692], ["Ga", 0.0, 0.8333, 0.1692], ["Ga", 1.0, 0.3333, 0.1692], ["N", 0.0, 0.5, 0.1831], ["N", 0.1667, 0.8333, 0.1831], ["N", 0.0, 0.0, 0.1831], ["N", 0.1667, 0.3333, 0.1831], ["N", 0.3333, 0.6667, 0.1831], ["N", 0.3333, 0.1667, 0.1831], ["N", 0.5, 0.5, 0.1831], ["N", 0.6667, 0.8333, 0.1831], ["N", 0.5, 0.0, 0.1831], ["N", 0.6667, 0.3333, 0.1831], ["N", 0.8333, 0.6667, 0.1831], ["N", 0.8333, 0.1667, 0.1831], ["Ga", 0.0, 0.5, 0.2256], ["Ga", 0.1667, 0.8333, 0.2256], ["Ga", 0.0, 0.0, 0.2256], ["Ga", 0.1667, 0.3333, 0.2256], ["Ga", 0.3333, 0.6667, 0.2256], ["Ga", 0.3333, 0.1667, 0.2256], ["Ga", 0.5, 0.5, 0.2256], ["Ga", 0.6667, 0.8333, 0.2256], ["Ga", 0.5, 0.0, 0.2256], ["Ga", 0.6667, 0.3333, 0.2256], ["Ga", 0.8333, 0.6667, 0.2256], ["Ga", 0.8333, 0.1667, 0.2256], ["N", 0.1667, 0.6667, 0.2395], ["N", 0.3333, 1.0, 0.2395], ["N", 0.1667, 0.1667, 0.2395], ["N", 0.3333, 0.5, 0.2395], ["N", 0.5, 0.8333, 0.2395], ["N", 0.5, 0.3333, 0.2395], ["N", 0.6667, 0.6667, 0.2395], ["N", 0.8333, 1.0, 0.2395], ["N", 0.6667, 0.1667, 0.2395], ["N", 0.8333, 0.5, 0.2395], ["N", 0.0, 0.8333, 0.2395], ["N", 1.0, 0.3333, 0.2395], ["H", 0.3333, 1.0, 0.2616], ["H", 0.1667, 0.1667, 0.2616], ["H", 0.3333, 0.5, 0.2616], ["H", 0.5, 0.8333, 0.2616], ["H", 0.6667, 0.6667, 0.2616], ["H", 0.6667, 0.1667, 0.2616], ["H", 0.8333, 0.5, 0.2616], ["H", 0.0, 0.8333, 0.2616], ["H", 1.0, 0.3333, 0.2616], ["O", 0.6529, 0.0545, 0.9203], ["Y", 0.4515, 0.6108, 0.8091], ["Y", 0.6904, 0.9346, 0.7509], ["O", 0.334, 0.1949, 0.959], ["Y", 0.3538, 0.5641, 0.7409], ["O", 0.987, 0.2825, 0.6963], ["Y", 0.5943, 0.4149, 0.9298], ["O", 0.1577, 0.1032, 0.6982], ["O", 0.1844, 0.3395, 0.6483], ["O", 0.8189, 0.8316, 0.7633], ["O", 0.4211, 0.752, 0.8453], ["O", 0.2863, 0.4124, 0.7065], ["O", 0.0183, 0.0648, 0.8973], ["Si", 0.505, 0.1722, 0.6586], ["Y", 0.7534, 0.5707, 0.8571], ["O", 0.5078, 0.556, 0.768], ["O", 0.48, 0.1855, 0.6926], ["O", 0.9885, 0.006, 0.9597], ["Si", 0.5064, 0.687, 0.9474], ["O", 0.5273, 0.7554, 0.7131], ["O", 0.1209, 0.6498, 0.9063], ["Y", 0.092, 0.2177, 0.7309], ["O", 0.2009, 0.8455, 0.8228], ["Si", 0.5771, 0.1289, 0.9375], ["O", 0.6276, 0.101, 0.8573], ["O", 0.7031, 0.0773, 0.6982], ["O", 0.8966, 0.0137, 0.6927], ["O", 0.6534, 0.8286, 0.6498], ["O", 0.4515, 0.1096, 0.8118], ["Y", 0.1494, 0.8136, 0.8685], ["O", 0.1215, 0.0975, 0.7642], ["O", 0.7593, 0.1332, 0.8083], ["Y", 0.2274, 0.0532, 0.805], ["O", 0.9273, 0.2523, 0.8511], ["O", 0.9215, 0.8303, 0.8576], ["O", 0.1884, 0.4142, 0.8827], ["O", 0.1894, 0.6225, 0.7172], ["Y", 0.5628, 0.8919, 0.8801], ["O", 0.5258, 0.0037, 0.7487], ["Si", 0.9897, 0.3382, 0.951], ["O", 0.7723, 0.8505, 0.9034], ["O", 0.9951, 0.8354, 0.6965], ["Si", 0.0212, 0.9803, 0.6815], ["O", 0.6528, 0.3654, 0.8405], ["O", 0.6115, 0.6519, 0.8425], ["O", 0.1455, 0.3959, 0.7598], ["O", 0.3681, 0.681, 0.9628], ["O", 0.3409, 0.6841, 0.6523], ["O", 0.0378, 0.9886, 0.6472], ["Y", 0.6304, 0.6505, 0.6769], ["O", 0.0116, 0.5355, 0.6518], ["Y", 0.1615, 0.4936, 0.6755], ["Y", 0.8008, 0.8501, 0.8168], ["Y", 0.8924, 0.5951, 0.6864], ["O", 0.9454, 0.2955, 0.9178], ["Y", 0.4074, 0.5318, 0.8738], ["O", 0.6474, 0.825, 0.9601], ["O", 0.4991, 0.4092, 0.8877], ["O", 0.6536, 0.2737, 0.9583], ["O", 0.6496, 0.352, 0.7609], ["O", 0.3614, 0.9061, 0.8906], ["O", 0.5019, 0.541, 0.9564], ["O", 0.7743, 0.5907, 0.9621], ["Y", 0.7164, 0.5806, 0.7588], ["O", 0.3083, 0.4116, 0.8324], ["O", 0.8786, 0.1496, 0.7534], ["O", 0.7149, 0.5888, 0.7108], ["Y", 0.3199, 0.2924, 0.6741], ["Y", 0.9911, 0.4677, 0.7441], ["Y", 0.5228, 0.8731, 0.6752], ["Si", 0.7728, 0.1197, 0.8434], ["Y", 0.3055, 0.7926, 0.9308], ["O", 0.9323, 0.4223, 0.7911], ["O", 0.3308, 0.7121, 0.777], ["Y", 0.9898, 0.2446, 0.7939], ["O", 0.989, 0.4811, 0.9613], ["O", 0.4722, 0.7054, 0.9135], ["Y", 0.1331, 0.2171, 0.8579], ["O", 0.1344, 0.3465, 0.9609], ["O", 0.9634, 0.6526, 0.7528], ["Y", 0.9492, 0.6439, 0.9339], ["O", 0.8603, 0.1942, 0.966], ["O", 0.8423, 0.1493, 0.6488], ["O", 0.6478, 0.3047, 0.6475], ["O", 0.494, 0.0245, 0.6479], ["Y", 0.4372, 0.8971, 0.8101], ["O", 0.0203, 0.842, 0.9071], ["O", 0.7599, 0.9724, 0.8524], ["Y", 0.6407, 0.2203, 0.7246], ["Y", 0.0203, 0.8846, 0.7452], ["Y", 0.675, 0.2784, 0.8017], ["Y", 0.0142, 0.4453, 0.8811], ["Y", 0.4808, 0.1968, 0.8651], ["O", 0.2042, 0.906, 0.7674], ["Y", 0.84, 0.0404, 0.9312], ["O", 0.7901, 0.5148, 0.9032], ["O", 0.6111, 0.8467, 0.7952], ["O", 0.0253, 0.0876, 0.819], ["Y", 0.1645, 0.0412, 0.9349], ["O", 0.2531, 0.1, 0.8565], ["O", 0.1576, 0.839, 0.9573], ["Si", 0.9221, 0.8941, 0.8893], ["O", 0.8243, 0.6536, 0.8073], ["O", 0.3653, 0.1631, 0.6438], ["O", 0.4687, 0.9996, 0.959], ["O", 0.5124, 0.188, 0.9133], ["Si", 0.8577, 0.1395, 0.6831], ["O", 0.835, 0.4054, 0.7113], ["O", 0.4875, 0.4787, 0.6504], ["Y", 0.3106, 0.8322, 0.7429], ["O", 0.9891, 0.5989, 0.8512], ["O", 0.8008, 0.6522, 0.6506], ["Y", 0.0154, 0.6478, 0.8039]]}, "structure_after_r2scan": {"lattice_angstrom": [[9.567, 5.524, 0.0], [-9.567, 5.524, 0.0], [0.0, 0.0, 46.051]], "sites_fractional": [["Ga", 0.9992, 0.5021, 0.6124], ["Ga", 0.165, 0.8311, 0.6022], ["Ga", 0.0036, 0.9994, 0.6093], ["Ga", 0.1687, 0.3345, 0.6091], ["Ga", 0.3371, 0.6684, 0.6124], ["Ga", 0.3355, 0.1669, 0.6053], ["Ga", 0.4986, 0.4972, 0.6106], ["Ga", 0.6685, 0.8333, 0.6099], ["Ga", 0.5026, 0.0015, 0.6071], ["Ga", 0.6686, 0.3333, 0.6084], ["Ga", 0.8284, 0.6627, 0.6113], ["Ga", 0.8367, 0.1654, 0.6102], ["N", 0.169, 0.6653, 0.5961], ["N", 0.3333, 0.9973, 0.5938], ["N", 0.1677, 0.1667, 0.5947], ["N", 0.3356, 0.5036, 0.5958], ["N", 0.501, 0.834, 0.5959], ["N", 0.5029, 0.3352, 0.5941], ["N", 0.665, 0.6653, 0.5959], ["N", 0.8367, 0.9984, 0.5958], ["N", 0.6708, 0.1662, 0.5948], ["N", 0.8349, 0.5006, 0.5961], ["N", 0.9964, 0.8284, 0.5951], ["N", 0.0007, 0.3361, 0.5965], ["Ga", 0.1671, 0.6639, 0.553], ["Ga", 0.3345, 0.0005, 0.5513], ["Ga", 0.1661, 0.1671, 0.5526], ["Ga", 0.3343, 0.5009, 0.5536], ["Ga", 0.4999, 0.8324, 0.5534], ["Ga", 0.5016, 0.3354, 0.5524], ["Ga", 0.6661, 0.6661, 0.5536], ["Ga", 0.8333, 0.9997, 0.5534], ["Ga", 0.6682, 0.1672, 0.5528], ["Ga", 0.8341, 0.5006, 0.5537], ["Ga", 0.9972, 0.8323, 0.5524], ["Ga", 0.9999, 0.3339, 0.5539], ["N", 0.0, 0.5, 0.539], ["N", 0.1667, 0.8333, 0.539], ["N", 0.0, 0.0, 0.539], ["N", 0.1667, 0.3333, 0.539], ["N", 0.3333, 0.6667, 0.539], ["N", 0.3333, 0.1667, 0.539], ["N", 0.5, 0.5, 0.539], ["N", 0.6667, 0.8333, 0.539], ["N", 0.5, 0.0, 0.539], ["N", 0.6667, 0.3333, 0.539], ["N", 0.8333, 0.6667, 0.539], ["N", 0.8333, 0.1667, 0.539], ["Ga", 0.0, 0.5, 0.4965], ["Ga", 0.1667, 0.8333, 0.4965], ["Ga", 0.0, 0.0, 0.4965], ["Ga", 0.1667, 0.3333, 0.4965], ["Ga", 0.3333, 0.6667, 0.4965], ["Ga", 0.3333, 0.1667, 0.4965], ["Ga", 0.5, 0.5, 0.4965], ["Ga", 0.6667, 0.8333, 0.4965], ["Ga", 0.5, 0.0, 0.4965], ["Ga", 0.6667, 0.3333, 0.4965], ["Ga", 0.8333, 0.6667, 0.4965], ["Ga", 0.8333, 0.1667, 0.4965], ["N", 0.1667, 0.6667, 0.4826], ["N", 0.3333, 1.0, 0.4826], ["N", 0.1667, 0.1667, 0.4826], ["N", 0.3333, 0.5, 0.4826], ["N", 0.5, 0.8333, 0.4826], ["N", 0.5, 0.3333, 0.4826], ["N", 0.6667, 0.6667, 0.4826], ["N", 0.8333, 1.0, 0.4826], ["N", 0.6667, 0.1667, 0.4826], ["N", 0.8333, 0.5, 0.4826], ["N", 0.0, 0.8333, 0.4826], ["N", 1.0, 0.3333, 0.4826], ["Ga", 0.1667, 0.6667, 0.4401], ["Ga", 0.3333, 1.0, 0.4401], ["Ga", 0.1667, 0.1667, 0.4401], ["Ga", 0.3333, 0.5, 0.4401], ["Ga", 0.5, 0.8333, 0.4401], ["Ga", 0.5, 0.3333, 0.4401], ["Ga", 0.6667, 0.6667, 0.4401], ["Ga", 0.8333, 1.0, 0.4401], ["Ga", 0.6667, 0.1667, 0.4401], ["Ga", 0.8333, 0.5, 0.4401], ["Ga", 0.0, 0.8333, 0.4401], ["Ga", 1.0, 0.3333, 0.4401], ["N", 0.0, 0.5, 0.4262], ["N", 0.1667, 0.8333, 0.4262], ["N", 0.0, 0.0, 0.4262], ["N", 0.1667, 0.3333, 0.4262], ["N", 0.3333, 0.6667, 0.4262], ["N", 0.3333, 0.1667, 0.4262], ["N", 0.5, 0.5, 0.4262], ["N", 0.6667, 0.8333, 0.4262], ["N", 0.5, 0.0, 0.4262], ["N", 0.6667, 0.3333, 0.4262], ["N", 0.8333, 0.6667, 0.4262], ["N", 0.8333, 0.1667, 0.4262], ["Ga", 0.0, 0.5, 0.3837], ["Ga", 0.1667, 0.8333, 0.3837], ["Ga", 0.0, 0.0, 0.3837], ["Ga", 0.1667, 0.3333, 0.3837], ["Ga", 0.3333, 0.6667, 0.3837], ["Ga", 0.3333, 0.1667, 0.3837], ["Ga", 0.5, 0.5, 0.3837], ["Ga", 0.6667, 0.8333, 0.3837], ["Ga", 0.5, 0.0, 0.3837], ["Ga", 0.6667, 0.3333, 0.3837], ["Ga", 0.8333, 0.6667, 0.3837], ["Ga", 0.8333, 0.1667, 0.3837], ["N", 0.1667, 0.6667, 0.3698], ["N", 0.3333, 1.0, 0.3698], ["N", 0.1667, 0.1667, 0.3698], ["N", 0.3333, 0.5, 0.3698], ["N", 0.5, 0.8333, 0.3698], ["N", 0.5, 0.3333, 0.3698], ["N", 0.6667, 0.6667, 0.3698], ["N", 0.8333, 1.0, 0.3698], ["N", 0.6667, 0.1667, 0.3698], ["N", 0.8333, 0.5, 0.3698], ["N", 0.0, 0.8333, 0.3698], ["N", 1.0, 0.3333, 0.3698], ["H", 0.3333, 1.0, 0.3476], ["H", 0.1667, 0.1667, 0.3476], ["H", 0.3333, 0.5, 0.3476], ["H", 0.5, 0.8333, 0.3476], ["H", 0.6667, 0.6667, 0.3476], ["H", 0.6667, 0.1667, 0.3476], ["H", 0.8333, 0.5, 0.3476], ["H", 0.0, 0.8333, 0.3476], ["H", 1.0, 0.3333, 0.3476], ["Ga", 0.9993, 0.5004, 0.0021], ["Ga", 0.165, 0.8375, 0.9984], ["Ga", 0.9982, 0.0008, 0.9995], ["Ga", 0.1648, 0.334, 0.9998], ["Ga", 0.3351, 0.6668, 0.0023], ["Ga", 0.335, 0.1736, 0.9984], ["Ga", 0.5012, 0.5046, 0.9983], ["Ga", 0.6659, 0.8358, 0.0009], ["Ga", 0.495, 0.0006, 0.9999], ["Ga", 0.6693, 0.3281, 0.9982], ["Ga", 0.8229, 0.6572, 0.9991], ["Ga", 0.8355, 0.17, 0.0045], ["N", 0.1679, 0.6708, 0.013], ["N", 0.33, 0.0031, 0.0134], ["N", 0.1655, 0.1679, 0.0137], ["N", 0.334, 0.4986, 0.0138], ["N", 0.4999, 0.8376, 0.0146], ["N", 0.5061, 0.3396, 0.0119], ["N", 0.6638, 0.6683, 0.0141], ["N", 0.8324, 0.9993, 0.0144], ["N", 0.663, 0.1629, 0.0146], ["N", 0.8307, 0.4948, 0.0144], ["N", 0.9941, 0.8291, 0.0124], ["N", 0.003, 0.3378, 0.0164], ["Ga", 0.1668, 0.6679, 0.0562], ["Ga", 0.3325, 0.0005, 0.0558], ["Ga", 0.1667, 0.1669, 0.0559], ["Ga", 0.3336, 0.4989, 0.0562], ["Ga", 0.5007, 0.8349, 0.0566], ["Ga", 0.5012, 0.3346, 0.0552], ["Ga", 0.6662, 0.6664, 0.0562], ["Ga", 0.8335, 0.9991, 0.0567], ["Ga", 0.6653, 0.1664, 0.0567], ["Ga", 0.8323, 0.4988, 0.0564], ["Ga", 0.999, 0.8325, 0.0554], ["Ga", 0.0015, 0.3346, 0.0576], ["N", 0.0, 0.5, 0.0703], ["N", 0.1667, 0.8333, 0.0703], ["N", 0.0, 0.0, 0.0703], ["N", 0.1667, 0.3333, 0.0703], ["N", 0.3333, 0.6667, 0.0703], ["N", 0.3333, 0.1667, 0.0703], ["N", 0.5, 0.5, 0.0703], ["N", 0.6667, 0.8333, 0.0703], ["N", 0.5, 0.0, 0.0703], ["N", 0.6667, 0.3333, 0.0703], ["N", 0.8333, 0.6667, 0.0703], ["N", 0.8333, 0.1667, 0.0703], ["Ga", 0.0, 0.5, 0.1128], ["Ga", 0.1667, 0.8333, 0.1128], ["Ga", 0.0, 0.0, 0.1128], ["Ga", 0.1667, 0.3333, 0.1128], ["Ga", 0.3333, 0.6667, 0.1128], ["Ga", 0.3333, 0.1667, 0.1128], ["Ga", 0.5, 0.5, 0.1128], ["Ga", 0.6667, 0.8333, 0.1128], ["Ga", 0.5, 0.0, 0.1128], ["Ga", 0.6667, 0.3333, 0.1128], ["Ga", 0.8333, 0.6667, 0.1128], ["Ga", 0.8333, 0.1667, 0.1128], ["N", 0.1667, 0.6667, 0.1267], ["N", 0.3333, 1.0, 0.1267], ["N", 0.1667, 0.1667, 0.1267], ["N", 0.3333, 0.5, 0.1267], ["N", 0.5, 0.8333, 0.1267], ["N", 0.5, 0.3333, 0.1267], ["N", 0.6667, 0.6667, 0.1267], ["N", 0.8333, 1.0, 0.1267], ["N", 0.6667, 0.1667, 0.1267], ["N", 0.8333, 0.5, 0.1267], ["N", 0.0, 0.8333, 0.1267], ["N", 1.0, 0.3333, 0.1267], ["Ga", 0.1667, 0.6667, 0.1692], ["Ga", 0.3333, 1.0, 0.1692], ["Ga", 0.1667, 0.1667, 0.1692], ["Ga", 0.3333, 0.5, 0.1692], ["Ga", 0.5, 0.8333, 0.1692], ["Ga", 0.5, 0.3333, 0.1692], ["Ga", 0.6667, 0.6667, 0.1692], ["Ga", 0.8333, 1.0, 0.1692], ["Ga", 0.6667, 0.1667, 0.1692], ["Ga", 0.8333, 0.5, 0.1692], ["Ga", 0.0, 0.8333, 0.1692], ["Ga", 1.0, 0.3333, 0.1692], ["N", 0.0, 0.5, 0.1831], ["N", 0.1667, 0.8333, 0.1831], ["N", 0.0, 0.0, 0.1831], ["N", 0.1667, 0.3333, 0.1831], ["N", 0.3333, 0.6667, 0.1831], ["N", 0.3333, 0.1667, 0.1831], ["N", 0.5, 0.5, 0.1831], ["N", 0.6667, 0.8333, 0.1831], ["N", 0.5, 0.0, 0.1831], ["N", 0.6667, 0.3333, 0.1831], ["N", 0.8333, 0.6667, 0.1831], ["N", 0.8333, 0.1667, 0.1831], ["Ga", 0.0, 0.5, 0.2256], ["Ga", 0.1667, 0.8333, 0.2256], ["Ga", 0.0, 0.0, 0.2256], ["Ga", 0.1667, 0.3333, 0.2256], ["Ga", 0.3333, 0.6667, 0.2256], ["Ga", 0.3333, 0.1667, 0.2256], ["Ga", 0.5, 0.5, 0.2256], ["Ga", 0.6667, 0.8333, 0.2256], ["Ga", 0.5, 0.0, 0.2256], ["Ga", 0.6667, 0.3333, 0.2256], ["Ga", 0.8333, 0.6667, 0.2256], ["Ga", 0.8333, 0.1667, 0.2256], ["N", 0.1667, 0.6667, 0.2395], ["N", 0.3333, 1.0, 0.2395], ["N", 0.1667, 0.1667, 0.2395], ["N", 0.3333, 0.5, 0.2395], ["N", 0.5, 0.8333, 0.2395], ["N", 0.5, 0.3333, 0.2395], ["N", 0.6667, 0.6667, 0.2395], ["N", 0.8333, 1.0, 0.2395], ["N", 0.6667, 0.1667, 0.2395], ["N", 0.8333, 0.5, 0.2395], ["N", 0.0, 0.8333, 0.2395], ["N", 1.0, 0.3333, 0.2395], ["H", 0.3333, 1.0, 0.2616], ["H", 0.1667, 0.1667, 0.2616], ["H", 0.3333, 0.5, 0.2616], ["H", 0.5, 0.8333, 0.2616], ["H", 0.6667, 0.6667, 0.2616], ["H", 0.6667, 0.1667, 0.2616], ["H", 0.8333, 0.5, 0.2616], ["H", 0.0, 0.8333, 0.2616], ["H", 1.0, 0.3333, 0.2616], ["O", 0.6596, 0.0588, 0.9209], ["Y", 0.465, 0.6178, 0.8089], ["Y", 0.6988, 0.9342, 0.7499], ["O", 0.3365, 0.1955, 0.9595], ["Y", 0.3618, 0.5636, 0.7411], ["O", 0.9935, 0.2714, 0.6963], ["Y", 0.6007, 0.4197, 0.9292], ["O", 0.1606, 0.1028, 0.6981], ["O", 0.1867, 0.3391, 0.6482], ["O", 0.8277, 0.8338, 0.7608], ["O", 0.4374, 0.7606, 0.8451], ["O", 0.2904, 0.4108, 0.7067], ["O", 0.0296, 0.0715, 0.897], ["Si", 0.5077, 0.1695, 0.6589], ["Y", 0.7745, 0.5832, 0.8551], ["O", 0.5181, 0.5578, 0.7679], ["O", 0.4856, 0.1794, 0.6931], ["O", 0.9949, 0.0092, 0.9596], ["Si", 0.5118, 0.6893, 0.9473], ["O", 0.5337, 0.752, 0.7128], ["O", 0.1268, 0.6522, 0.9062], ["Y", 0.101, 0.2177, 0.7323], ["O", 0.2232, 0.8531, 0.8238], ["Si", 0.5819, 0.1324, 0.9376], ["O", 0.6377, 0.1115, 0.8583], ["O", 0.7094, 0.07, 0.699], ["O", 0.8968, 0.001, 0.6911], ["O", 0.6517, 0.8257, 0.6497], ["O", 0.4625, 0.1157, 0.8104], ["Y", 0.1615, 0.8188, 0.8685], ["O", 0.1426, 0.0946, 0.763], ["O", 0.7622, 0.1382, 0.8086], ["Y", 0.2377, 0.0546, 0.8048], ["O", 0.9362, 0.2587, 0.8502], ["O", 0.9348, 0.8408, 0.8569], ["O", 0.199, 0.4204, 0.8818], ["O", 0.1975, 0.6212, 0.7176], ["Y", 0.57, 0.8986, 0.8804], ["O", 0.5284, 0.0, 0.7481], ["Si", 0.9948, 0.3421, 0.9505], ["O", 0.7841, 0.8555, 0.9032], ["O", 0.0086, 0.8342, 0.6957], ["Si", 0.0283, 0.9771, 0.681], ["O", 0.6593, 0.3753, 0.8399], ["O", 0.6266, 0.6576, 0.8417], ["O", 0.1528, 0.3969, 0.7604], ["O", 0.3735, 0.6837, 0.9628], ["O", 0.34, 0.6821, 0.6524], ["O", 0.0491, 0.9883, 0.6467], ["Y", 0.6371, 0.6511, 0.6769], ["O", 0.0136, 0.5313, 0.6518], ["Y", 0.162, 0.4891, 0.6762], ["Y", 0.814, 0.861, 0.8164], ["Y", 0.8976, 0.5927, 0.6866], ["O", 0.9537, 0.302, 0.9173], ["Y", 0.4186, 0.5378, 0.8734], ["O", 0.6524, 0.8274, 0.9601], ["O", 0.4947, 0.4046, 0.8884], ["O", 0.6588, 0.2776, 0.9584], ["O", 0.6686, 0.3579, 0.7598], ["O", 0.3693, 0.909, 0.8914], ["O", 0.5073, 0.5435, 0.9566], ["O", 0.7808, 0.5942, 0.9619], ["Y", 0.7268, 0.585, 0.7583], ["O", 0.3217, 0.4191, 0.8321], ["O", 0.8886, 0.1492, 0.7542], ["O", 0.7208, 0.5867, 0.7104], ["Y", 0.3215, 0.2925, 0.674], ["Y", 0.995, 0.4665, 0.7442], ["Y", 0.5221, 0.8681, 0.6758], ["Si", 0.7795, 0.1263, 0.8436], ["Y", 0.3097, 0.7947, 0.9311], ["O", 0.943, 0.4308, 0.7913], ["O", 0.3426, 0.7133, 0.7771], ["Y", 0.9953, 0.2536, 0.795], ["O", 0.9918, 0.4836, 0.9612], ["O", 0.481, 0.7087, 0.9133], ["Y", 0.1472, 0.2237, 0.8571], ["O", 0.1395, 0.3519, 0.961], ["O", 0.9687, 0.6504, 0.7503], ["Y", 0.9541, 0.6477, 0.9331], ["O", 0.8664, 0.1971, 0.9656], ["O", 0.8438, 0.1454, 0.6489], ["O", 0.6493, 0.3032, 0.6477], ["O", 0.4974, 0.0219, 0.6481], ["Y", 0.452, 0.9052, 0.8096], ["O", 0.0305, 0.8473, 0.9066], ["O", 0.7672, 0.979, 0.8524], ["Y", 0.6493, 0.2179, 0.7244], ["Y", 0.0292, 0.8836, 0.7444], ["Y", 0.6836, 0.2861, 0.8017], ["Y", 0.0256, 0.4508, 0.8803], ["Y", 0.4899, 0.2079, 0.8653], ["O", 0.1972, 0.884, 0.7701], ["Y", 0.8472, 0.0436, 0.9309], ["O", 0.7942, 0.5232, 0.9022], ["O", 0.6246, 0.8524, 0.7944], ["O", 0.0359, 0.0955, 0.818], ["Y", 0.1719, 0.045, 0.9346], ["O", 0.2638, 0.1059, 0.8554], ["O", 0.1608, 0.8403, 0.9575], ["Si", 0.9339, 0.9012, 0.8888], ["O", 0.8461, 0.6702, 0.806], ["O", 0.3678, 0.1613, 0.6444], ["O", 0.4728, 0.0031, 0.9592], ["O", 0.5176, 0.1917, 0.9134], ["Si", 0.8621, 0.1307, 0.6829], ["O", 0.845, 0.4006, 0.7099], ["O", 0.4905, 0.4792, 0.6504], ["Y", 0.3136, 0.8277, 0.7434], ["O", 0.0024, 0.6067, 0.85], ["O", 0.807, 0.6533, 0.6506], ["Y", 0.0368, 0.6623, 0.8023]]}, "definitions": "The barrier for holes is the channel's valence edge less the insulator's, and that for electrons is the insulator's conduction edge less the channel's. By our own rule, the glass's valence edge passes over one filled level for every 20 anions, which in oxides usually puts it 0.2 to 0.7 eV under the highest, and with nitrogen can put it further. Its conduction edge passes over up to as many empty levels that are spread over fewer than ten atoms.", "run_times": ["r²SCAN and HSE06 on the channel's crystal (4 atoms): 11 s on 16 vCPUs (Intel Xeon).", "melt, quench and vibrations of the glass with PET-MAD, 6 runs (104 atoms): 2,905 to 3,006 s each on 4 vCPUs (AMD EPYC).", "r²SCAN relaxation of the glass in the DFT code, 6 runs (104 atoms): 149 to 583 s each on 16 vCPUs (AMD EPYC, Intel Xeon).", "levels of the glass in the DFT code, once with HSE06 and twice with dielectric-dependent PBE0, 6 runs (104 atoms): 224 to 432 s each on 16 vCPUs (AMD EPYC, Intel Xeon).", "melt and quench of the insulator on the channel with PET-MAD, 10 runs (281 atoms): 1,035 to 2,093 s each on 16 vCPUs (AMD EPYC).", "r²SCAN relaxation of the stack in the DFT code, 10 runs (371 atoms): 319 to 1,442 s each on 16 vCPUs (AMD EPYC, Intel Xeon)."]}